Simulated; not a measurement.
{"material": "amorphous Mg₀.₆Be₀.₄O₁ on GaN", "family": "amorphous insulators on GaN and silicon carbide", "design": {"channel": "GaN", "host": "Mg", "guest": "Be", "share": 0.4, "nitrogen": 0}, "what": "one periodic stack of amorphous Mg₀.₆Be₀.₄O₁ and GaN(0001), with two interfaces", "formula": "Be29Ga120Mg44H18N120O82", "method": "Quenched from the melt with the learned potential PET-MAD, and partly relaxed in r²SCAN with the channel's inner planes held. The barriers use this stack's line-up, HSE06 edges for the channel, and dielectric-dependent PBE0 edges for the vibrating glass. The channel is two mirrored halves, whose backs are capped with hydrogen and face each other across a gap.", "check_against_measurements": {"summary": "Barriers for holes were compared with 18 photoemission values from three groups, mostly of simple oxides on GaN. A change of insulator within one group's values was 0.63 eV off, against 1.03 eV for predicting no change, but among the metal oxides alone it was hardly better than predicting no change. Barriers for electrons failed the same check (1.6 eV off, no better than no change), and oxynitrides, the interface's own dipole and the other properties are unchecked.", "properties": {"barrier for holes": {"bar": "missed, with an error in a change of 0.63 eV, where 0.5 was allowed and predicting no change gives 1.03", "least_change_taken_as_resolved": "0.65 eV"}}, "failed": {"barrier for electrons": "an error in a change of 1.63 eV, against a bar of 0.50 and 1.60 for predicting no change"}}, "known_limit": "Against 12 measured cases on GaN and SiC, ten of this method's conduction edges were within about 0.8 eV, as often high as low. MgO's was about 3 eV too low, and that of an oxide of Al and Ti 1.5 eV too high. So a change in the barrier for electrons between insulators was no better than predicting none.", "caveats": ["By our own rule, a cell is partly crystallised if its cations' strongest Bragg peak is over half a perfect crystal's. Glassy ones have 0.15 to 0.4 of it, and some lie between.", "The hybrid's gaps of these glasses can miss those of real films by about 2 eV either way. Silica's is 9.9 eV against a measured 8.9 (Afanas'ev and Stesmans, 2000), and MgO's barriers on GaN are 2.3 eV for holes and 0.1 for electrons, against a measured 1.2 and 2.8 (Supardan and colleagues, 2019)."], "why_null": "On GaN, this method put the conduction edge about 3 eV too low for MgO, and 1.5 eV too high for an oxide of Al and Ti, so it gives no barrier for electrons for insulators like those.", "against_photoemission": "This very pair wasn't compared. In the check's MgO on GaN, the insulator's conduction edge over the channel's valence edge is 2.91 eV below one group's measured value, and the barrier for holes is 1.12 eV above one group's measured value. This design may miss by another amount.", "quench_ps": 13.8, "partly_crystallised": false, "strongest_bragg_peak_of_the_cations": 0.125, "barriers_ev": {"electrons": null, "holes": 1.077}, "r2scan_gap_at_one_k_point_ev": 1.437, "largest_force_left_ev_angstrom": 0.033, "structure_from_learned_potential": {"lattice_angstrom": [[9.567, 5.524, 0.0], [-9.567, 5.524, 0.0], [0.0, 0.0, 46.547]], "sites_fractional": [["Ga", 0.0073, 0.5023, 0.6009], ["Ga", 0.1696, 0.8306, 0.6021], ["Ga", 0.001, 0.996, 0.6023], ["Ga", 0.1757, 0.3397, 0.6017], ["Ga", 0.3368, 0.6659, 0.6041], ["Ga", 0.3375, 0.1674, 0.6039], ["Ga", 0.5041, 0.5049, 0.603], ["Ga", 0.6725, 0.8351, 0.6018], ["Ga", 0.502, 0.0001, 0.6037], ["Ga", 0.6703, 0.3349, 0.6021], ["Ga", 0.8354, 0.6691, 0.6009], ["Ga", 0.8468, 0.1675, 0.6015], ["N", 0.1738, 0.6675, 0.5882], ["N", 0.3375, 0.0025, 0.5893], ["N", 0.1696, 0.1667, 0.5904], ["N", 0.3389, 0.5039, 0.5879], ["N", 0.5027, 0.834, 0.59], ["N", 0.5021, 0.3346, 0.5899], ["N", 0.6684, 0.6667, 0.5877], ["N", 0.8392, 0.0009, 0.5878], ["N", 0.6742, 0.167, 0.5901], ["N", 0.8374, 0.5012, 0.5888], ["N", 0.0043, 0.8333, 0.5879], ["N", 0.0072, 0.3352, 0.5881], ["Ga", 0.1683, 0.6671, 0.5467], ["Ga", 0.334, 0.0006, 0.5473], ["Ga", 0.1671, 0.1665, 0.5474], ["Ga", 0.3343, 0.5012, 0.5467], ["Ga", 0.4998, 0.8331, 0.5475], ["Ga", 0.4999, 0.3336, 0.5474], ["Ga", 0.6664, 0.6663, 0.5465], ["Ga", 0.834, 0.9999, 0.5464], ["Ga", 0.6674, 0.1662, 0.5474], ["Ga", 0.8337, 0.5002, 0.5468], ["Ga", 0.0007, 0.8334, 0.5465], ["Ga", 0.0009, 0.3335, 0.5464], ["N", 0.0, 0.5, 0.5332], ["N", 0.1667, 0.8333, 0.5332], ["N", 0.0, 0.0, 0.5332], ["N", 0.1667, 0.3333, 0.5332], ["N", 0.3333, 0.6667, 0.5332], ["N", 0.3333, 0.1667, 0.5332], ["N", 0.5, 0.5, 0.5332], ["N", 0.6667, 0.8333, 0.5332], ["N", 0.5, 0.0, 0.5332], ["N", 0.6667, 0.3333, 0.5332], ["N", 0.8333, 0.6667, 0.5332], ["N", 0.8333, 0.1667, 0.5332], ["Ga", 0.0, 0.5, 0.4912], ["Ga", 0.1667, 0.8333, 0.4912], ["Ga", 0.0, 0.0, 0.4912], ["Ga", 0.1667, 0.3333, 0.4912], ["Ga", 0.3333, 0.6667, 0.4912], ["Ga", 0.3333, 0.1667, 0.4912], ["Ga", 0.5, 0.5, 0.4912], ["Ga", 0.6667, 0.8333, 0.4912], ["Ga", 0.5, 0.0, 0.4912], ["Ga", 0.6667, 0.3333, 0.4912], ["Ga", 0.8333, 0.6667, 0.4912], ["Ga", 0.8333, 0.1667, 0.4912], ["N", 0.1667, 0.6667, 0.4774], ["N", 0.3333, 1.0, 0.4774], ["N", 0.1667, 0.1667, 0.4774], ["N", 0.3333, 0.5, 0.4774], ["N", 0.5, 0.8333, 0.4774], ["N", 0.5, 0.3333, 0.4774], ["N", 0.6667, 0.6667, 0.4774], ["N", 0.8333, 1.0, 0.4774], ["N", 0.6667, 0.1667, 0.4774], ["N", 0.8333, 0.5, 0.4774], ["N", 0.0, 0.8333, 0.4774], ["N", 1.0, 0.3333, 0.4774], ["Ga", 0.1667, 0.6667, 0.4354], ["Ga", 0.3333, 1.0, 0.4354], ["Ga", 0.1667, 0.1667, 0.4354], ["Ga", 0.3333, 0.5, 0.4354], ["Ga", 0.5, 0.8333, 0.4354], ["Ga", 0.5, 0.3333, 0.4354], ["Ga", 0.6667, 0.6667, 0.4354], ["Ga", 0.8333, 1.0, 0.4354], ["Ga", 0.6667, 0.1667, 0.4354], ["Ga", 0.8333, 0.5, 0.4354], ["Ga", 0.0, 0.8333, 0.4354], ["Ga", 1.0, 0.3333, 0.4354], ["N", 0.0, 0.5, 0.4216], ["N", 0.1667, 0.8333, 0.4216], ["N", 0.0, 0.0, 0.4216], ["N", 0.1667, 0.3333, 0.4216], ["N", 0.3333, 0.6667, 0.4216], ["N", 0.3333, 0.1667, 0.4216], ["N", 0.5, 0.5, 0.4216], ["N", 0.6667, 0.8333, 0.4216], ["N", 0.5, 0.0, 0.4216], ["N", 0.6667, 0.3333, 0.4216], ["N", 0.8333, 0.6667, 0.4216], ["N", 0.8333, 0.1667, 0.4216], ["Ga", 0.0, 0.5, 0.3796], ["Ga", 0.1667, 0.8333, 0.3796], ["Ga", 0.0, 0.0, 0.3796], ["Ga", 0.1667, 0.3333, 0.3796], ["Ga", 0.3333, 0.6667, 0.3796], ["Ga", 0.3333, 0.1667, 0.3796], ["Ga", 0.5, 0.5, 0.3796], ["Ga", 0.6667, 0.8333, 0.3796], ["Ga", 0.5, 0.0, 0.3796], ["Ga", 0.6667, 0.3333, 0.3796], ["Ga", 0.8333, 0.6667, 0.3796], ["Ga", 0.8333, 0.1667, 0.3796], ["N", 0.1667, 0.6667, 0.3658], ["N", 0.3333, 1.0, 0.3658], ["N", 0.1667, 0.1667, 0.3658], ["N", 0.3333, 0.5, 0.3658], ["N", 0.5, 0.8333, 0.3658], ["N", 0.5, 0.3333, 0.3658], ["N", 0.6667, 0.6667, 0.3658], ["N", 0.8333, 1.0, 0.3658], ["N", 0.6667, 0.1667, 0.3658], ["N", 0.8333, 0.5, 0.3658], ["N", 0.0, 0.8333, 0.3658], ["N", 1.0, 0.3333, 0.3658], ["H", 0.3333, 1.0, 0.3439], ["H", 0.1667, 0.1667, 0.3439], ["H", 0.3333, 0.5, 0.3439], ["H", 0.5, 0.8333, 0.3439], ["H", 0.6667, 0.6667, 0.3439], ["H", 0.6667, 0.1667, 0.3439], ["H", 0.8333, 0.5, 0.3439], ["H", 0.0, 0.8333, 0.3439], ["H", 1.0, 0.3333, 0.3439], ["Ga", 0.997, 0.4952, 0.9991], ["Ga", 0.1646, 0.8335, 0.9964], ["Ga", 0.9995, 0.0062, 0.9987], ["Ga", 0.1657, 0.3354, 0.0015], ["Ga", 0.3294, 0.6659, 0.0077], ["Ga", 0.3251, 0.165, 0.9987], ["Ga", 0.4988, 0.4987, 0.0018], ["Ga", 0.6666, 0.8276, 0.0011], ["Ga", 0.4983, 0.0013, 0.0078], ["Ga", 0.6639, 0.3387, 0.9999], ["Ga", 0.8347, 0.6657, 0.9992], ["Ga", 0.8275, 0.1615, 0.9984], ["N", 0.1624, 0.6665, 0.0135], ["N", 0.3293, 0.9982, 0.0131], ["N", 0.164, 0.1698, 0.0148], ["N", 0.3321, 0.5016, 0.0156], ["N", 0.4984, 0.833, 0.0144], ["N", 0.4933, 0.328, 0.0139], ["N", 0.6677, 0.6627, 0.0148], ["N", 0.8298, 0.9988, 0.014], ["N", 0.6646, 0.1697, 0.0137], ["N", 0.8346, 0.4986, 0.0142], ["N", 0.0007, 0.8374, 0.012], ["N", 0.9944, 0.3283, 0.0133], ["Ga", 0.1636, 0.6668, 0.0562], ["Ga", 0.3302, 0.9998, 0.056], ["Ga", 0.1659, 0.1665, 0.056], ["Ga", 0.3332, 0.4983, 0.0574], ["Ga", 0.5016, 0.8333, 0.0577], ["Ga", 0.4989, 0.3318, 0.0557], ["Ga", 0.6677, 0.6659, 0.0561], ["Ga", 0.8343, 0.0007, 0.0555], ["Ga", 0.6693, 0.1697, 0.0564], ["Ga", 0.8337, 0.5003, 0.0557], ["Ga", 0.9996, 0.8342, 0.0546], ["Ga", 0.999, 0.3325, 0.0554], ["N", 0.0, 0.5, 0.0695], ["N", 0.1667, 0.8333, 0.0695], ["N", 0.0, 0.0, 0.0695], ["N", 0.1667, 0.3333, 0.0695], ["N", 0.3333, 0.6667, 0.0695], ["N", 0.3333, 0.1667, 0.0695], ["N", 0.5, 0.5, 0.0695], ["N", 0.6667, 0.8333, 0.0695], ["N", 0.5, 0.0, 0.0695], ["N", 0.6667, 0.3333, 0.0695], ["N", 0.8333, 0.6667, 0.0695], ["N", 0.8333, 0.1667, 0.0695], ["Ga", 0.0, 0.5, 0.1116], ["Ga", 0.1667, 0.8333, 0.1116], ["Ga", 0.0, 0.0, 0.1116], ["Ga", 0.1667, 0.3333, 0.1116], ["Ga", 0.3333, 0.6667, 0.1116], ["Ga", 0.3333, 0.1667, 0.1116], ["Ga", 0.5, 0.5, 0.1116], ["Ga", 0.6667, 0.8333, 0.1116], ["Ga", 0.5, 0.0, 0.1116], ["Ga", 0.6667, 0.3333, 0.1116], ["Ga", 0.8333, 0.6667, 0.1116], ["Ga", 0.8333, 0.1667, 0.1116], ["N", 0.1667, 0.6667, 0.1253], ["N", 0.3333, 1.0, 0.1253], ["N", 0.1667, 0.1667, 0.1253], ["N", 0.3333, 0.5, 0.1253], ["N", 0.5, 0.8333, 0.1253], ["N", 0.5, 0.3333, 0.1253], ["N", 0.6667, 0.6667, 0.1253], ["N", 0.8333, 1.0, 0.1253], ["N", 0.6667, 0.1667, 0.1253], ["N", 0.8333, 0.5, 0.1253], ["N", 0.0, 0.8333, 0.1253], ["N", 1.0, 0.3333, 0.1253], ["Ga", 0.1667, 0.6667, 0.1674], ["Ga", 0.3333, 1.0, 0.1674], ["Ga", 0.1667, 0.1667, 0.1674], ["Ga", 0.3333, 0.5, 0.1674], ["Ga", 0.5, 0.8333, 0.1674], ["Ga", 0.5, 0.3333, 0.1674], ["Ga", 0.6667, 0.6667, 0.1674], ["Ga", 0.8333, 1.0, 0.1674], ["Ga", 0.6667, 0.1667, 0.1674], ["Ga", 0.8333, 0.5, 0.1674], ["Ga", 0.0, 0.8333, 0.1674], ["Ga", 1.0, 0.3333, 0.1674], ["N", 0.0, 0.5, 0.1811], ["N", 0.1667, 0.8333, 0.1811], ["N", 0.0, 0.0, 0.1811], ["N", 0.1667, 0.3333, 0.1811], ["N", 0.3333, 0.6667, 0.1811], ["N", 0.3333, 0.1667, 0.1811], ["N", 0.5, 0.5, 0.1811], ["N", 0.6667, 0.8333, 0.1811], ["N", 0.5, 0.0, 0.1811], ["N", 0.6667, 0.3333, 0.1811], ["N", 0.8333, 0.6667, 0.1811], ["N", 0.8333, 0.1667, 0.1811], ["Ga", 0.0, 0.5, 0.2232], ["Ga", 0.1667, 0.8333, 0.2232], ["Ga", 0.0, 0.0, 0.2232], ["Ga", 0.1667, 0.3333, 0.2232], ["Ga", 0.3333, 0.6667, 0.2232], ["Ga", 0.3333, 0.1667, 0.2232], ["Ga", 0.5, 0.5, 0.2232], ["Ga", 0.6667, 0.8333, 0.2232], ["Ga", 0.5, 0.0, 0.2232], ["Ga", 0.6667, 0.3333, 0.2232], ["Ga", 0.8333, 0.6667, 0.2232], ["Ga", 0.8333, 0.1667, 0.2232], ["N", 0.1667, 0.6667, 0.2369], ["N", 0.3333, 1.0, 0.2369], ["N", 0.1667, 0.1667, 0.2369], ["N", 0.3333, 0.5, 0.2369], ["N", 0.5, 0.8333, 0.2369], ["N", 0.5, 0.3333, 0.2369], ["N", 0.6667, 0.6667, 0.2369], ["N", 0.8333, 1.0, 0.2369], ["N", 0.6667, 0.1667, 0.2369], ["N", 0.8333, 0.5, 0.2369], ["N", 0.0, 0.8333, 0.2369], ["N", 1.0, 0.3333, 0.2369], ["H", 0.3333, 1.0, 0.2589], ["H", 0.1667, 0.1667, 0.2589], ["H", 0.3333, 0.5, 0.2589], ["H", 0.5, 0.8333, 0.2589], ["H", 0.6667, 0.6667, 0.2589], ["H", 0.6667, 0.1667, 0.2589], ["H", 0.8333, 0.5, 0.2589], ["H", 0.0, 0.8333, 0.2589], ["H", 1.0, 0.3333, 0.2589], ["O", 0.7563, 0.6469, 0.8116], ["O", 0.8024, 0.7998, 0.6851], ["Mg", 0.704, 0.1645, 0.6525], ["O", 0.4833, 0.4996, 0.9634], ["O", 0.9999, 0.2366, 0.8043], ["O", 0.6543, 0.5494, 0.7389], ["Mg", 0.4533, 0.5921, 0.8208], ["Mg", 0.5047, 0.1266, 0.8813], ["O", 0.1584, 0.893, 0.842], ["Mg", 0.9089, 0.3828, 0.8908], ["Mg", 0.3581, 0.9732, 0.8334], ["Mg", 0.3075, 0.4719, 0.7702], ["O", 0.5491, 0.3, 0.7767], ["O", 0.9485, 0.147, 0.8887], ["O", 0.1911, 0.3727, 0.9618], ["Mg", 0.8021, 0.2013, 0.7179], ["O", 0.7305, 0.4175, 0.8387], ["Be", 0.647, 0.2499, 0.766], ["O", 0.6581, 0.1923, 0.6896], ["Mg", 0.1532, 0.5717, 0.83], ["O", 0.3359, 0.6561, 0.645], ["Mg", 0.3465, 0.874, 0.7767], ["O", 0.9919, 0.3635, 0.7], ["Mg", 0.0748, 0.0077, 0.8339], ["O", 0.3088, 0.3253, 0.746], ["O", 0.9966, 0.0522, 0.9602], ["Mg", 0.1647, 0.9777, 0.6573], ["O", 0.4685, 0.2443, 0.709], ["O", 0.3502, 0.4546, 0.6884], ["Mg", 0.5964, 0.2467, 0.8165], ["Mg", 0.8467, 0.5154, 0.6537], ["Be", 0.8641, 0.0056, 0.7366], ["Be", 0.3434, 0.5142, 0.6543], ["Be", 0.0891, 0.4161, 0.946], ["O", 0.1249, 0.9358, 0.6977], ["O", 0.2377, 0.6703, 0.8697], ["O", 0.5531, 0.7762, 0.6934], ["O", 0.9504, 0.5744, 0.9001], ["O", 0.1083, 0.1697, 0.6884], ["Be", 0.0753, 0.2468, 0.9053], ["Be", 0.1529, 0.3112, 0.8181], ["Be", 0.1188, 0.7764, 0.8172], ["O", 0.6567, 0.5482, 0.9198], ["O", 0.019, 0.4258, 0.7668], ["Be", 0.3481, 0.4761, 0.9489], ["O", 0.7082, 0.8407, 0.64], ["O", 0.1978, 0.3726, 0.6413], ["O", 0.4827, 0.5157, 0.642], ["Mg", 0.8049, 0.9814, 0.9447], ["O", 0.8315, 0.6313, 0.9608], ["O", 0.8756, 0.1748, 0.6424], ["O", 0.9916, 0.6211, 0.8306], ["Mg", 0.7368, 0.0537, 0.8877], ["O", 0.0184, 0.4909, 0.9598], ["Mg", 0.3771, 0.2969, 0.8476], ["Be", 0.0914, 0.051, 0.709], ["Mg", 0.4686, 0.4249, 0.7188], ["O", 0.6797, 0.3322, 0.6421], ["O", 0.986, 0.9972, 0.7962], ["Be", 0.5664, 0.7698, 0.7713], ["O", 0.6598, 0.8203, 0.9631], ["Mg", 0.5061, 0.206, 0.6665], ["O", 0.248, 0.4691, 0.8125], ["Mg", 0.704, 0.2332, 0.94], ["Mg", 0.5996, 0.5019, 0.7844], ["O", 0.9042, 0.7207, 0.7388], ["O", 0.7313, 0.8353, 0.7403], ["O", 0.5172, 0.0147, 0.6435], ["Mg", 0.1779, 0.3578, 0.7158], ["Be", 0.6701, 0.5275, 0.8373], ["O", 0.9671, 0.5971, 0.6881], ["Mg", 0.003, 0.6513, 0.9402], ["O", 0.016, 0.0274, 0.7369], ["O", 0.1648, 0.8151, 0.9579], ["Mg", 0.0748, 0.9449, 0.7662], ["O", 0.2602, 0.1251, 0.9623], ["O", 0.1765, 0.1969, 0.9163], ["O", 0.7772, 0.2812, 0.7846], ["O", 0.7084, 0.21, 0.8998], ["O", 0.7868, 0.1409, 0.9598], ["Mg", 0.2242, 0.8633, 0.7217], ["O", 0.01, 0.5018, 0.6404], ["Mg", 0.2489, 0.5487, 0.8971], ["Be", 0.94, 0.4708, 0.7071], ["Be", 0.8761, 0.4235, 0.7658], ["Mg", 0.5813, 0.9307, 0.8282], ["Mg", 0.0935, 0.7442, 0.8731], ["Be", 0.7085, 0.861, 0.7057], ["O", 0.2706, 0.9887, 0.756], ["O", 0.0309, 0.7832, 0.7905], ["O", 0.4455, 0.1684, 0.8446], ["Be", 0.9994, 0.6899, 0.7625], ["Mg", 0.274, 0.2806, 0.6653], ["O", 0.8057, 0.0307, 0.7054], ["O", 0.8603, 0.5481, 0.7755], ["O", 0.8592, 0.1176, 0.7608], ["Mg", 0.6074, 0.6786, 0.6657], ["O", 0.1716, 0.2166, 0.8395], ["Mg", 0.5831, 0.6737, 0.9352], ["O", 0.8237, 0.6703, 0.6407], ["O", 0.5104, 0.4526, 0.8247], ["O", 0.4609, 0.9386, 0.8652], ["O", 0.3042, 0.7907, 0.6945], ["Mg", 0.456, 0.8422, 0.6666], ["O", 0.4785, 0.8319, 0.756], ["O", 0.8887, 0.8868, 0.8526], ["Mg", 0.2049, 0.9684, 0.9307], ["O", 0.827, 0.4226, 0.7314], ["O", 0.2575, 0.7679, 0.8117], ["Mg", 0.6416, 0.0179, 0.7708], ["Be", 0.8844, 0.4644, 0.839], ["Be", 0.3949, 0.7803, 0.8631], ["O", 0.4996, 0.7363, 0.8502], ["O", 0.6716, 0.6002, 0.8687], ["Mg", 0.8105, 0.8447, 0.8117], ["Be", 0.9206, 0.2757, 0.7803], ["Be", 0.5775, 0.1968, 0.7152], ["Mg", 0.0261, 0.3521, 0.6586], ["O", 0.6602, 0.8721, 0.796], ["Be", 0.8382, 0.8168, 0.6502], ["O", 0.9672, 0.3917, 0.8504], ["Mg", 0.3808, 0.192, 0.7515], ["Be", 0.7954, 0.5419, 0.7427], ["Be", 0.1322, 0.5563, 0.7506], ["O", 0.4238, 0.3627, 0.8883], ["Mg", 0.9114, 0.0515, 0.6697], ["O", 0.3807, 0.5871, 0.9262], ["O", 0.7414, 0.8843, 0.9059], ["O", 0.3594, 0.1054, 0.9077], ["Mg", 0.9516, 0.9656, 0.8912], ["O", 0.2499, 0.5403, 0.7376], ["O", 0.512, 0.0279, 0.8021], ["Be", 0.6935, 0.5028, 0.9483], ["O", 0.9863, 0.9624, 0.6423], ["O", 0.4988, 0.6112, 0.7788], ["O", 0.172, 0.8248, 0.6408], ["Be", 0.8937, 0.6436, 0.8043], ["O", 0.6145, 0.1433, 0.7422], ["Be", 0.3298, 0.226, 0.9054], ["Be", 0.9513, 0.1036, 0.7854], ["Be", 0.7568, 0.7131, 0.7395], ["Mg", 0.9325, 0.1948, 0.8459], ["Mg", 0.6893, 0.7925, 0.8664], ["Mg", 0.9452, 0.7578, 0.6981], ["Mg", 0.3963, 0.7186, 0.7211], ["Be", 0.1497, 0.1568, 0.9491], ["O", 0.7489, 0.038, 0.8478], ["Mg", 0.1571, 0.6742, 0.6646], ["O", 0.3307, 0.1612, 0.6452], ["O", 0.1298, 0.6939, 0.7479], ["O", 0.0792, 0.3889, 0.913], ["O", 0.0264, 0.8429, 0.905], ["Be", 0.5695, 0.489, 0.8913], ["O", 0.6601, 0.355, 0.9605], ["Mg", 0.8313, 0.6589, 0.8962]]}, "structure_after_r2scan": {"lattice_angstrom": [[9.567, 5.524, 0.0], [-9.567, 5.524, 0.0], [0.0, 0.0, 46.547]], "sites_fractional": [["Ga", 0.0064, 0.5013, 0.6011], ["Ga", 0.1689, 0.8298, 0.6023], ["Ga", 0.9997, 0.9946, 0.6025], ["Ga", 0.1746, 0.3385, 0.6019], ["Ga", 0.3356, 0.6646, 0.6043], ["Ga", 0.3364, 0.1662, 0.604], ["Ga", 0.5032, 0.5042, 0.6031], ["Ga", 0.6715, 0.8336, 0.6016], ["Ga", 0.501, 0.9986, 0.6038], ["Ga", 0.6694, 0.3333, 0.6022], ["Ga", 0.8346, 0.6678, 0.6008], ["Ga", 0.8454, 0.1663, 0.6016], ["N", 0.1729, 0.6666, 0.5883], ["N", 0.3369, 0.0017, 0.5893], ["N", 0.1687, 0.1658, 0.5904], ["N", 0.3378, 0.5029, 0.588], ["N", 0.5017, 0.8326, 0.5899], ["N", 0.5013, 0.3338, 0.59], ["N", 0.6677, 0.6654, 0.5876], ["N", 0.8385, 0.0001, 0.5878], ["N", 0.6731, 0.1656, 0.5899], ["N", 0.8365, 0.4998, 0.5887], ["N", 0.0038, 0.8324, 0.5879], ["N", 0.0063, 0.3343, 0.5882], ["Ga", 0.1683, 0.6671, 0.5469], ["Ga", 0.334, 0.0005, 0.5475], ["Ga", 0.1669, 0.1664, 0.5476], ["Ga", 0.3342, 0.5012, 0.5469], ["Ga", 0.4996, 0.8329, 0.5477], ["Ga", 0.4997, 0.3336, 0.5476], ["Ga", 0.6662, 0.6661, 0.5465], ["Ga", 0.8341, 0.9999, 0.5465], ["Ga", 0.6673, 0.1661, 0.5475], ["Ga", 0.8337, 0.5001, 0.5469], ["Ga", 0.0006, 0.8333, 0.5467], ["Ga", 0.0009, 0.3335, 0.5466], ["N", 0.0, 0.5, 0.5332], ["N", 0.1667, 0.8333, 0.5332], ["N", 0.0, 0.0, 0.5332], ["N", 0.1667, 0.3333, 0.5332], ["N", 0.3333, 0.6667, 0.5332], ["N", 0.3333, 0.1667, 0.5332], ["N", 0.5, 0.5, 0.5332], ["N", 0.6667, 0.8333, 0.5332], ["N", 0.5, 0.0, 0.5332], ["N", 0.6667, 0.3333, 0.5332], ["N", 0.8333, 0.6667, 0.5332], ["N", 0.8333, 0.1667, 0.5332], ["Ga", 0.0, 0.5, 0.4912], ["Ga", 0.1667, 0.8333, 0.4912], ["Ga", 0.0, 0.0, 0.4912], ["Ga", 0.1667, 0.3333, 0.4912], ["Ga", 0.3333, 0.6667, 0.4912], ["Ga", 0.3333, 0.1667, 0.4912], ["Ga", 0.5, 0.5, 0.4912], ["Ga", 0.6667, 0.8333, 0.4912], ["Ga", 0.5, 0.0, 0.4912], ["Ga", 0.6667, 0.3333, 0.4912], ["Ga", 0.8333, 0.6667, 0.4912], ["Ga", 0.8333, 0.1667, 0.4912], ["N", 0.1667, 0.6667, 0.4774], ["N", 0.3333, 1.0, 0.4774], ["N", 0.1667, 0.1667, 0.4774], ["N", 0.3333, 0.5, 0.4774], ["N", 0.5, 0.8333, 0.4774], ["N", 0.5, 0.3333, 0.4774], ["N", 0.6667, 0.6667, 0.4774], ["N", 0.8333, 1.0, 0.4774], ["N", 0.6667, 0.1667, 0.4774], ["N", 0.8333, 0.5, 0.4774], ["N", 0.0, 0.8333, 0.4774], ["N", 1.0, 0.3333, 0.4774], ["Ga", 0.1667, 0.6667, 0.4354], ["Ga", 0.3333, 1.0, 0.4354], ["Ga", 0.1667, 0.1667, 0.4354], ["Ga", 0.3333, 0.5, 0.4354], ["Ga", 0.5, 0.8333, 0.4354], ["Ga", 0.5, 0.3333, 0.4354], ["Ga", 0.6667, 0.6667, 0.4354], ["Ga", 0.8333, 1.0, 0.4354], ["Ga", 0.6667, 0.1667, 0.4354], ["Ga", 0.8333, 0.5, 0.4354], ["Ga", 0.0, 0.8333, 0.4354], ["Ga", 1.0, 0.3333, 0.4354], ["N", 0.0, 0.5, 0.4216], ["N", 0.1667, 0.8333, 0.4216], ["N", 0.0, 0.0, 0.4216], ["N", 0.1667, 0.3333, 0.4216], ["N", 0.3333, 0.6667, 0.4216], ["N", 0.3333, 0.1667, 0.4216], ["N", 0.5, 0.5, 0.4216], ["N", 0.6667, 0.8333, 0.4216], ["N", 0.5, 0.0, 0.4216], ["N", 0.6667, 0.3333, 0.4216], ["N", 0.8333, 0.6667, 0.4216], ["N", 0.8333, 0.1667, 0.4216], ["Ga", 0.0, 0.5, 0.3796], ["Ga", 0.1667, 0.8333, 0.3796], ["Ga", 0.0, 0.0, 0.3796], ["Ga", 0.1667, 0.3333, 0.3796], ["Ga", 0.3333, 0.6667, 0.3796], ["Ga", 0.3333, 0.1667, 0.3796], ["Ga", 0.5, 0.5, 0.3796], ["Ga", 0.6667, 0.8333, 0.3796], ["Ga", 0.5, 0.0, 0.3796], ["Ga", 0.6667, 0.3333, 0.3796], ["Ga", 0.8333, 0.6667, 0.3796], ["Ga", 0.8333, 0.1667, 0.3796], ["N", 0.1667, 0.6667, 0.3658], ["N", 0.3333, 1.0, 0.3658], ["N", 0.1667, 0.1667, 0.3658], ["N", 0.3333, 0.5, 0.3658], ["N", 0.5, 0.8333, 0.3658], ["N", 0.5, 0.3333, 0.3658], ["N", 0.6667, 0.6667, 0.3658], ["N", 0.8333, 1.0, 0.3658], ["N", 0.6667, 0.1667, 0.3658], ["N", 0.8333, 0.5, 0.3658], ["N", 0.0, 0.8333, 0.3658], ["N", 1.0, 0.3333, 0.3658], ["H", 0.3333, 1.0, 0.3439], ["H", 0.1667, 0.1667, 0.3439], ["H", 0.3333, 0.5, 0.3439], ["H", 0.5, 0.8333, 0.3439], ["H", 0.6667, 0.6667, 0.3439], ["H", 0.6667, 0.1667, 0.3439], ["H", 0.8333, 0.5, 0.3439], ["H", 0.0, 0.8333, 0.3439], ["H", 1.0, 0.3333, 0.3439], ["Ga", 0.9954, 0.4958, 0.9983], ["Ga", 0.1618, 0.8325, 0.9962], ["Ga", 0.9974, 0.0063, 0.9989], ["Ga", 0.166, 0.3376, 0.0008], ["Ga", 0.3284, 0.6667, 0.007], ["Ga", 0.323, 0.1641, 0.9985], ["Ga", 0.4993, 0.4996, 0.0019], ["Ga", 0.6655, 0.8288, 0.0009], ["Ga", 0.498, 0.0024, 0.0072], ["Ga", 0.6615, 0.3392, 0.9994], ["Ga", 0.8309, 0.6655, 0.9986], ["Ga", 0.8261, 0.1631, 0.9982], ["N", 0.1611, 0.666, 0.0134], ["N", 0.328, 0.9976, 0.0129], ["N", 0.1628, 0.1712, 0.0146], ["N", 0.3332, 0.5032, 0.0154], ["N", 0.4973, 0.8339, 0.0145], ["N", 0.4911, 0.3277, 0.0141], ["N", 0.6662, 0.6643, 0.015], ["N", 0.8284, 0.0002, 0.0141], ["N", 0.6636, 0.1711, 0.0138], ["N", 0.8332, 0.4991, 0.0138], ["N", 0.9984, 0.837, 0.012], ["N", 0.9946, 0.3298, 0.013], ["Ga", 0.1633, 0.6665, 0.0559], ["Ga", 0.33, 0.9997, 0.0557], ["Ga", 0.1658, 0.167, 0.0557], ["Ga", 0.3334, 0.4986, 0.057], ["Ga", 0.5014, 0.8333, 0.0573], ["Ga", 0.4986, 0.3317, 0.0555], ["Ga", 0.6677, 0.6663, 0.056], ["Ga", 0.834, 0.0009, 0.0554], ["Ga", 0.669, 0.1699, 0.0561], ["Ga", 0.8335, 0.5003, 0.0552], ["Ga", 0.999, 0.8339, 0.0543], ["Ga", 0.999, 0.3328, 0.055], ["N", 0.0, 0.5, 0.0695], ["N", 0.1667, 0.8333, 0.0695], ["N", 0.0, 0.0, 0.0695], ["N", 0.1667, 0.3333, 0.0695], ["N", 0.3333, 0.6667, 0.0695], ["N", 0.3333, 0.1667, 0.0695], ["N", 0.5, 0.5, 0.0695], ["N", 0.6667, 0.8333, 0.0695], ["N", 0.5, 0.0, 0.0695], ["N", 0.6667, 0.3333, 0.0695], ["N", 0.8333, 0.6667, 0.0695], ["N", 0.8333, 0.1667, 0.0695], ["Ga", 0.0, 0.5, 0.1116], ["Ga", 0.1667, 0.8333, 0.1116], ["Ga", 0.0, 0.0, 0.1116], ["Ga", 0.1667, 0.3333, 0.1116], ["Ga", 0.3333, 0.6667, 0.1116], ["Ga", 0.3333, 0.1667, 0.1116], ["Ga", 0.5, 0.5, 0.1116], ["Ga", 0.6667, 0.8333, 0.1116], ["Ga", 0.5, 0.0, 0.1116], ["Ga", 0.6667, 0.3333, 0.1116], ["Ga", 0.8333, 0.6667, 0.1116], ["Ga", 0.8333, 0.1667, 0.1116], ["N", 0.1667, 0.6667, 0.1253], ["N", 0.3333, 1.0, 0.1253], ["N", 0.1667, 0.1667, 0.1253], ["N", 0.3333, 0.5, 0.1253], ["N", 0.5, 0.8333, 0.1253], ["N", 0.5, 0.3333, 0.1253], ["N", 0.6667, 0.6667, 0.1253], ["N", 0.8333, 1.0, 0.1253], ["N", 0.6667, 0.1667, 0.1253], ["N", 0.8333, 0.5, 0.1253], ["N", 0.0, 0.8333, 0.1253], ["N", 1.0, 0.3333, 0.1253], ["Ga", 0.1667, 0.6667, 0.1674], ["Ga", 0.3333, 1.0, 0.1674], ["Ga", 0.1667, 0.1667, 0.1674], ["Ga", 0.3333, 0.5, 0.1674], ["Ga", 0.5, 0.8333, 0.1674], ["Ga", 0.5, 0.3333, 0.1674], ["Ga", 0.6667, 0.6667, 0.1674], ["Ga", 0.8333, 1.0, 0.1674], ["Ga", 0.6667, 0.1667, 0.1674], ["Ga", 0.8333, 0.5, 0.1674], ["Ga", 0.0, 0.8333, 0.1674], ["Ga", 1.0, 0.3333, 0.1674], ["N", 0.0, 0.5, 0.1811], ["N", 0.1667, 0.8333, 0.1811], ["N", 0.0, 0.0, 0.1811], ["N", 0.1667, 0.3333, 0.1811], ["N", 0.3333, 0.6667, 0.1811], ["N", 0.3333, 0.1667, 0.1811], ["N", 0.5, 0.5, 0.1811], ["N", 0.6667, 0.8333, 0.1811], ["N", 0.5, 0.0, 0.1811], ["N", 0.6667, 0.3333, 0.1811], ["N", 0.8333, 0.6667, 0.1811], ["N", 0.8333, 0.1667, 0.1811], ["Ga", 0.0, 0.5, 0.2232], ["Ga", 0.1667, 0.8333, 0.2232], ["Ga", 0.0, 0.0, 0.2232], ["Ga", 0.1667, 0.3333, 0.2232], ["Ga", 0.3333, 0.6667, 0.2232], ["Ga", 0.3333, 0.1667, 0.2232], ["Ga", 0.5, 0.5, 0.2232], ["Ga", 0.6667, 0.8333, 0.2232], ["Ga", 0.5, 0.0, 0.2232], ["Ga", 0.6667, 0.3333, 0.2232], ["Ga", 0.8333, 0.6667, 0.2232], ["Ga", 0.8333, 0.1667, 0.2232], ["N", 0.1667, 0.6667, 0.2369], ["N", 0.3333, 1.0, 0.2369], ["N", 0.1667, 0.1667, 0.2369], ["N", 0.3333, 0.5, 0.2369], ["N", 0.5, 0.8333, 0.2369], ["N", 0.5, 0.3333, 0.2369], ["N", 0.6667, 0.6667, 0.2369], ["N", 0.8333, 1.0, 0.2369], ["N", 0.6667, 0.1667, 0.2369], ["N", 0.8333, 0.5, 0.2369], ["N", 0.0, 0.8333, 0.2369], ["N", 1.0, 0.3333, 0.2369], ["H", 0.3333, 1.0, 0.2589], ["H", 0.1667, 0.1667, 0.2589], ["H", 0.3333, 0.5, 0.2589], ["H", 0.5, 0.8333, 0.2589], ["H", 0.6667, 0.6667, 0.2589], ["H", 0.6667, 0.1667, 0.2589], ["H", 0.8333, 0.5, 0.2589], ["H", 0.0, 0.8333, 0.2589], ["H", 1.0, 0.3333, 0.2589], ["O", 0.7438, 0.6352, 0.8114], ["O", 0.799, 0.797, 0.6846], ["Mg", 0.7017, 0.1597, 0.6536], ["O", 0.4959, 0.4969, 0.963], ["O", 0.9843, 0.2248, 0.805], ["O", 0.6489, 0.5476, 0.7397], ["Mg", 0.4382, 0.5764, 0.8224], ["Mg", 0.4949, 0.1208, 0.8816], ["O", 0.1479, 0.8827, 0.8434], ["Mg", 0.9035, 0.3765, 0.8913], ["Mg", 0.3469, 0.9645, 0.8343], ["Mg", 0.293, 0.4613, 0.7711], ["O", 0.5398, 0.2936, 0.7766], ["O", 0.9328, 0.1348, 0.8917], ["O", 0.2005, 0.3888, 0.962], ["Mg", 0.7963, 0.1974, 0.7188], ["O", 0.7178, 0.4081, 0.8393], ["Be", 0.6369, 0.2415, 0.7666], ["O", 0.6527, 0.1898, 0.69], ["Mg", 0.142, 0.5623, 0.8307], ["O", 0.3336, 0.6545, 0.645], ["Mg", 0.3334, 0.8664, 0.7777], ["O", 0.9861, 0.361, 0.7], ["Mg", 0.062, 0.9938, 0.8341], ["O", 0.3026, 0.3212, 0.7462], ["O", 0.9907, 0.0518, 0.9607], ["Mg", 0.1617, 0.9751, 0.658], ["O", 0.4631, 0.2429, 0.7087], ["O", 0.3469, 0.4544, 0.6885], ["Mg", 0.5804, 0.2406, 0.8168], ["Mg", 0.8432, 0.5123, 0.6541], ["Be", 0.8598, 0.0033, 0.7363], ["Be", 0.3407, 0.5124, 0.6545], ["Be", 0.0917, 0.4218, 0.9457], ["O", 0.1194, 0.9313, 0.6982], ["O", 0.2275, 0.661, 0.8709], ["O", 0.5493, 0.7771, 0.6936], ["O", 0.9353, 0.5643, 0.8996], ["O", 0.1067, 0.1666, 0.6884], ["Be", 0.0657, 0.2393, 0.9063], ["Be", 0.1354, 0.2992, 0.8191], ["Be", 0.1085, 0.7676, 0.8184], ["O", 0.6442, 0.5452, 0.9184], ["O", 0.0115, 0.4171, 0.7669], ["Be", 0.3592, 0.4824, 0.949], ["O", 0.7066, 0.8371, 0.6396], ["O", 0.1956, 0.3701, 0.6414], ["O", 0.4808, 0.5155, 0.642], ["Mg", 0.8024, 0.9876, 0.9444], ["O", 0.8114, 0.6277, 0.9606], ["O", 0.8739, 0.1728, 0.6423], ["O", 0.9798, 0.6096, 0.8313], ["Mg", 0.7198, 0.0426, 0.8887], ["O", 0.0126, 0.4903, 0.959], ["Mg", 0.3599, 0.2851, 0.8481], ["Be", 0.0896, 0.0494, 0.7095], ["Mg", 0.4633, 0.4232, 0.7195], ["O", 0.6783, 0.3291, 0.642], ["O", 0.972, 0.9868, 0.7964], ["Be", 0.5432, 0.7587, 0.7745], ["O", 0.6563, 0.8261, 0.9631], ["Mg", 0.505, 0.2064, 0.6667], ["O", 0.2331, 0.4562, 0.8138], ["Mg", 0.6966, 0.2354, 0.9398], ["Mg", 0.5861, 0.4937, 0.7844], ["O", 0.9001, 0.719, 0.7399], ["O", 0.7318, 0.8359, 0.7393], ["O", 0.5155, 0.0118, 0.6434], ["Mg", 0.172, 0.3535, 0.7161], ["Be", 0.6556, 0.5159, 0.8372], ["O", 0.9616, 0.5947, 0.6885], ["Mg", 0.9849, 0.6503, 0.9392], ["O", 0.0131, 0.0289, 0.7372], ["O", 0.1543, 0.8081, 0.9579], ["Mg", 0.0612, 0.9354, 0.7662], ["O", 0.2532, 0.1163, 0.9625], ["O", 0.1674, 0.1895, 0.917], ["O", 0.7686, 0.2753, 0.7845], ["O", 0.6979, 0.2027, 0.8999], ["O", 0.7806, 0.1435, 0.9599], ["Mg", 0.2165, 0.8567, 0.7225], ["O", 0.0071, 0.4997, 0.6405], ["Mg", 0.2537, 0.5418, 0.8969], ["Be", 0.9336, 0.4673, 0.7074], ["Be", 0.869, 0.4171, 0.766], ["Mg", 0.5702, 0.923, 0.8286], ["Mg", 0.083, 0.7329, 0.8741], ["Be", 0.7049, 0.8603, 0.7058], ["O", 0.2596, 0.9823, 0.7565], ["O", 0.0219, 0.7771, 0.7919], ["O", 0.431, 0.1592, 0.8453], ["Be", 0.9938, 0.6841, 0.7639], ["Mg", 0.2731, 0.2794, 0.6659], ["O", 0.8027, 0.0303, 0.7048], ["O", 0.8554, 0.5424, 0.776], ["O", 0.8491, 0.1108, 0.7607], ["Mg", 0.6027, 0.6789, 0.6659], ["O", 0.1522, 0.2031, 0.8407], ["Mg", 0.5935, 0.6933, 0.932], ["O", 0.8235, 0.6678, 0.6403], ["O", 0.4955, 0.4366, 0.8244], ["O", 0.4529, 0.9319, 0.8661], ["O", 0.2964, 0.7848, 0.6951], ["Mg", 0.4487, 0.8406, 0.6674], ["O", 0.4654, 0.8231, 0.7571], ["O", 0.8796, 0.8718, 0.8534], ["Mg", 0.1992, 0.9606, 0.9302], ["O", 0.82, 0.4193, 0.7315], ["O", 0.2477, 0.7601, 0.8129], ["Mg", 0.6314, 0.0094, 0.7708], ["Be", 0.8713, 0.4525, 0.8397], ["Be", 0.3834, 0.7725, 0.8636], ["O", 0.4837, 0.7247, 0.8505], ["O", 0.6527, 0.5931, 0.8674], ["Mg", 0.7981, 0.8327, 0.8117], ["Be", 0.9103, 0.268, 0.7808], ["Be", 0.5714, 0.1945, 0.7155], ["Mg", 0.0237, 0.3501, 0.6589], ["O", 0.6493, 0.8646, 0.7967], ["Be", 0.8354, 0.8129, 0.6501], ["O", 0.9519, 0.3766, 0.8509], ["Mg", 0.3707, 0.1854, 0.7518], ["Be", 0.7893, 0.5381, 0.7438], ["Be", 0.1253, 0.55, 0.7513], ["O", 0.4052, 0.3597, 0.8882], ["Mg", 0.9101, 0.0484, 0.6698], ["O", 0.3879, 0.5913, 0.9263], ["O", 0.7267, 0.8718, 0.9067], ["O", 0.3537, 0.1045, 0.9083], ["Mg", 0.9396, 0.9529, 0.8918], ["O", 0.2426, 0.5346, 0.7379], ["O", 0.5024, 0.0219, 0.8028], ["Be", 0.6566, 0.4985, 0.9495], ["O", 0.9843, 0.9596, 0.6421], ["O", 0.4831, 0.6018, 0.7804], ["O", 0.1722, 0.8244, 0.641], ["Be", 0.8832, 0.6336, 0.8052], ["O", 0.6051, 0.1369, 0.7424], ["Be", 0.3202, 0.2224, 0.9058], ["Be", 0.9372, 0.0934, 0.7858], ["Be", 0.7521, 0.7115, 0.7402], ["Mg", 0.9189, 0.1792, 0.847], ["Mg", 0.6787, 0.7912, 0.8655], ["Mg", 0.9387, 0.7543, 0.6991], ["Mg", 0.3906, 0.7132, 0.7216], ["Be", 0.1421, 0.1441, 0.949], ["O", 0.7378, 0.0138, 0.8495], ["Mg", 0.1514, 0.6717, 0.665], ["O", 0.3287, 0.1597, 0.6451], ["O", 0.1238, 0.6882, 0.7492], ["O", 0.0787, 0.3862, 0.9129], ["O", 0.0169, 0.8331, 0.9063], ["Be", 0.5527, 0.4862, 0.8907], ["O", 0.646, 0.3511, 0.9604], ["Mg", 0.8145, 0.6447, 0.8937]]}, "definitions": "The barrier for holes is the channel's valence edge less the insulator's, and that for electrons is the insulator's conduction edge less the channel's. By our own rule, the glass's valence edge passes over one filled level for every 20 anions, which in oxides usually puts it 0.2 to 0.7 eV under the highest, and with nitrogen can put it further. Its conduction edge passes over up to as many empty levels that are spread over fewer than ten atoms.", "run_times": ["r²SCAN and HSE06 on the channel's crystal (4 atoms): 11 s on 16 vCPUs (Intel Xeon).", "melt, quench and vibrations of the glass with PET-MAD, 6 runs (140 atoms): 1,570 to 3,437 s each on 4 vCPUs (AMD EPYC, Intel Xeon).", "r²SCAN relaxation of the glass in the DFT code, 6 runs (140 atoms): 161 to 598 s each on 16 vCPUs (Intel Xeon).", "levels of the glass in the DFT code, once with HSE06 and twice with dielectric-dependent PBE0, 6 runs (140 atoms): 346 to 838 s each on 16 vCPUs (Intel Xeon).", "melt and quench of the insulator on the channel with PET-MAD, 10 runs (323 atoms): 619 to 3,010 s each on 16 vCPUs (AMD EPYC, Intel Xeon).", "r²SCAN relaxation of the stack in the DFT code, 10 runs (413 atoms): 394 to 1,127 s each on 16 vCPUs (Intel Xeon)."]}